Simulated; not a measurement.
{"material": "amorphous C₈₁H₁₉ at 3.125 g/cm³", "nominal_atomic_percent": {"C": 81.0, "H": 19.0}, "how_its_cells_were_made": "Learned potentials (NEPs) cooled 6 melts of about 116 atoms (starting temperature 4000 K) at 8.8 to 35 K/ps, at the stated density. Of several coolings of each, the amorphous one of lowest energy was annealed by the learned potential PET-MAD. The amorphous ones were 4 from NEP89. VASP, in r²SCAN+rVV10 without spin, then relaxed each glass's atoms at 0 K. Springs hindered gas molecules from forming while it was hot. The density is an input. So fast a quench leaves far more dangling bonds than a real film has, and the composition may really crystallise or unmix.", "cell": "Number 4 of 4. One cell's values scatter about the glass's.", "atoms_in_the_cell": {"C": 94, "H": 22}, "structure": {"method": "A learned potential's quench, last relaxed in r²SCAN+rVV10 by our DFT code.", "cubic_cell_side_angstrom": 8.489, "positions_angstrom": {"C": [[1.17, 5.71, 7.0], [2.87, 7.82, 3.22], [5.16, 4.19, 7.13], [6.16, 2.22, 5.51], [4.04, 3.43, 6.37], [1.55, 0.52, 5.36], [2.78, 2.13, 4.14], [7.21, 0.09, 4.54], [7.49, 6.07, 7.92], [3.14, 6.31, 1.42], [2.68, 1.37, 7.32], [1.46, 3.7, 0.61], [3.17, 7.63, 6.4], [5.34, 3.71, 1.62], [4.66, 5.38, 7.73], [2.42, 1.34, 1.9], [4.84, 1.3, 3.15], [3.03, 2.73, 7.32], [7.13, 3.33, 5.75], [0.37, 6.12, 1.61], [6.51, 4.16, 0.79], [7.17, 5.72, 6.47], [6.08, 1.47, 6.78], [0.09, 5.69, 5.74], [3.1, 7.59, 0.78], [1.76, 1.41, 3.23], [1.69, 0.05, 3.87], [6.32, 3.6, 7.93], [0.59, 2.43, 0.58], [1.12, 6.19, 2.89], [1.9, 7.71, 8.36], [7.95, 7.44, 8.28], [3.7, 1.44, 5.09], [4.08, 7.7, 4.14], [6.59, 5.65, 0.59], [3.84, 2.52, 3.22], [0.01, 2.66, 6.44], [0.74, 6.84, 5.08], [6.7, 0.16, 6.8], [4.76, 3.5, 3.96], [1.78, 7.16, 7.01], [3.26, 2.58, 1.87], [3.14, 4.55, 5.91], [6.21, 1.88, 3.03], [4.46, 2.67, 0.99], [7.94, 0.24, 5.87], [5.07, 7.08, 3.28], [4.71, 2.66, 5.28], [4.66, 4.94, 4.19], [7.97, 8.18, 3.41], [8.23, 2.53, 1.77], [1.93, 0.68, 8.19], [8.25, 2.23, 4.25], [2.58, 6.43, 2.77], [6.57, 4.34, 6.62], [5.17, 7.66, 2.06], [7.75, 3.9, 1.65], [7.79, 3.66, 4.48], [0.49, 0.14, 1.39], [5.9, 3.33, 2.98], [2.89, 0.65, 6.07], [7.95, 0.35, 2.26], [2.23, 3.73, 7.84], [5.25, 6.06, 0.2], [7.13, 1.49, 1.89], [1.02, 4.87, 3.59], [8.25, 2.14, 7.8], [1.35, 1.21, 0.87], [7.28, 6.22, 1.8], [3.77, 5.52, 5.12], [3.17, 0.09, 1.93], [7.13, 4.13, 3.11], [0.15, 5.19, 8.01], [4.46, 6.89, 1.01], [0.66, 7.37, 0.74], [6.88, 1.55, 4.29], [4.96, 1.27, 0.79], [0.43, 4.78, 0.9], [1.37, 3.71, 2.96], [6.43, 1.22, 0.55], [3.72, 6.88, 5.28], [6.74, 2.19, 7.93], [2.31, 3.69, 1.84], [4.56, 0.54, 4.4], [5.46, 5.8, 3.48], [0.28, 4.67, 4.74], [0.64, 2.4, 3.08], [2.2, 4.73, 6.87], [0.32, 1.54, 5.5], [6.83, 5.58, 3.08], [0.62, 7.38, 3.72], [0.81, 7.92, 6.01], [6.77, 8.37, 8.29], [4.6, 0.48, 1.98]], "H": [[4.43, 0.83, 8.44], [8.38, 4.27, 7.52], [6.42, 7.84, 4.64], [8.47, 7.79, 7.44], [5.9, 7.77, 8.46], [5.04, 1.36, 7.04], [4.68, 4.55, 1.78], [1.75, 6.45, 5.01], [2.84, 5.55, 0.73], [7.38, 6.06, 3.88], [3.68, 5.7, 7.51], [0.78, 3.41, 6.3], [3.91, 7.62, 7.21], [2.91, 4.56, 1.91], [3.04, 5.71, 3.41], [6.05, 7.89, 6.4], [2.33, 2.98, 4.65], [4.21, 3.06, 0.03], [5.36, 0.4, 5.06], [8.47, 1.09, 7.71], [6.98, 7.24, 1.84], [6.45, 6.33, 5.92]]}}, "density": {"method": "It's an input.", "g_per_cm3": 3.12}, "pressure": {"method": "The static pressure at that density, in r²SCAN+rVV10 by our DFT code.", "known_error": "It was within 1.5 GPa of VASP's in 19 films. It depends on the quench, and isn't a prediction of a deposited film's stress.", "caution": "Some of these results are doubtful; see the notes after them.", "gpa": 40.9, "notes_on_the_results": {"caution": ["At this density the quenched network is strongly compressed, so the values below aren't those of a film that is free of stress."]}}, "thermal_conductivity": {"method": "Calculated by the harmonic theory of Allen and Feldman, in r²SCAN+rVV10 without spin, by our plane-wave PAW DFT code. That relaxed the cell's atoms again at its volume, to 0.003 eV/Å, and found its force constants by perturbation theory, at 500 eV and the k-point (¼, ¼, ¼). They were interpolated to 4×4×4 wavevectors. The long-ranged forces of the Born charges are left out in this cell, where the filled and empty levels at that k-point, which may be a defect's, lie within 0.5 eV, and the levels there are smeared by 0.05 eV. A mode's diffusivity sums its couplings to the others by the heat flux, and we gave that sum's delta function a Gaussian's standard deviation of 3.1 meV, which is four spacings of the lower half of the modes. The modes have Bose–Einstein statistics, and the structure is frozen at every temperature. Anharmonicity, the long free paths of sound waves, any electrons' heat and a film's interfaces are left out.", "known_error": "It failed its check, and can read far too low. For 17 films of silicon nitride, silicon and carbon at room temperature, it gave a median 0.7 of the measured value, and 0.4 to 1.0 for eight in ten. It told them apart no better than one constant does. Hydrogenated silicon came out at a third of the measured value, and a bulk diamond-like carbon at under a tenth. Three carbon films read 0.8 to 1.5 at room temperature, and 0.4 to 0.9 at 100 K.", "cautions": ["Some of these results are doubtful; see the notes after them."], "at_300_k_w_per_m_k": 2.08, "along_x_y_and_z_at_300_k_w_per_m_k": [1.79, 2.14, 2.29], "by_temperature_w_per_m_k": {"100 K": 0.423, "150 K": 0.841, "200 K": 1.28, "250 K": 1.7, "300 K": 2.08, "400 K": 2.66, "500 K": 3.07, "600 K": 3.35}, "notes_on_the_results": {"cautions": ["In this cell, halving or doubling the Gaussian changes the value at 300 K by 17%.", "In this cell, halving or doubling the Gaussian changes the value at 100 K by 53%."]}}, "notes_on_the_results": {"remarks": ["2 of the 6 melts ended with crystallites or stacked layers, and are left out."]}, "run_times": ["r²SCAN+rVV10 relaxation, perturbation theory and Allen–Feldman sums in our DFT code (116 atoms): 274 s on 16 vCPUs (AMD EPYC)."]}